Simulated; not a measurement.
{"material": "amorphous Zr₀.₈Al₀.₂O₁.₉ on GaN", "family": "amorphous insulators on GaN and silicon carbide", "design": {"channel": "GaN", "host": "Zr", "guest": "Al", "share": 0.2, "nitrogen": 0}, "what": "one cell of amorphous Zr₀.₈Al₀.₂O₁.₉", "formula": "Al8Zr32O76", "method": "Quenched from the melt with the learned potential PET-MAD, which also gave the vibrations, and relaxed with its cell in r²SCAN (our DFT code). The gap with vibrations is from one snapshot, so its difference from the gap at rest is noisy. A gap is at Γ. It passes over one filled level for every 20 anions, and up to as many empty ones that are spread over fewer than ten atoms. The optical permittivity is from r²SCAN in VASP.", "check_against_measurements": {"summary": "Barriers for holes were compared with 18 photoemission values from three groups, mostly of simple oxides on GaN. A change of insulator within one group's values was 0.63 eV off, against 1.03 eV for predicting no change, but among the metal oxides alone it was hardly better than predicting no change. Barriers for electrons failed the same check (1.6 eV off, no better than no change), and oxynitrides, the interface's own dipole and the other properties are unchecked.", "properties": {"barrier for holes": {"bar": "missed, with an error in a change of 0.63 eV, where 0.5 was allowed and predicting no change gives 1.03", "least_change_taken_as_resolved": "0.65 eV"}}, "failed": {"barrier for electrons": "an error in a change of 1.63 eV, against a bar of 0.50 and 1.60 for predicting no change"}}, "known_limit": "Against 12 measured cases on GaN and SiC, ten of this method's conduction edges were within about 0.8 eV, as often high as low. MgO's was about 3 eV too low, and that of an oxide of Al and Ti 1.5 eV too high. So a change in the barrier for electrons between insulators was no better than predicting none.", "caveats": ["By our own rule, a cell is partly crystallised if its cations' strongest Bragg peak is over half a perfect crystal's. Glassy ones have 0.15 to 0.4 of it, and some lie between.", "The hybrid's gaps of these glasses can miss those of real films by about 2 eV either way. Silica's is 9.9 eV against a measured 8.9 (Afanas'ev and Stesmans, 2000), and MgO's barriers on GaN are 2.3 eV for holes and 0.1 for electrons, against a measured 1.2 and 2.8 (Supardan and colleagues, 2019)."], "quench_ps": 13.8, "partly_crystallised": false, "density_g_cm3": 4.849, "optical_permittivity_zz": 4.206, "gap_ev": {"r2scan": 4.133, "hse06": 5.209, "dielectric_dependent_pbe0": 5.861, "dielectric_dependent_pbe0_with_vibrations": 5.598}, "cations": {"Al": {"anions_around": 4.25, "median_bond_angstrom": 1.785}, "Zr": {"anions_around": 6.594, "median_bond_angstrom": 2.144}}, "largest_force_left_ev_angstrom": 0.036, "structure_from_learned_potential": {"lattice_angstrom": [[11.445, 0.0, 0.0], [0.0, 11.445, 0.0], [0.0, 0.0, 11.445]], "sites_fractional": [["O", 0.0645, 0.5418, 0.1808], ["O", 0.8993, 0.8596, 0.8012], ["O", 0.1524, 0.3168, 0.1819], ["O", 0.4222, 0.709, 0.6578], ["Zr", 0.2976, 0.3207, 0.6592], ["O", 0.3543, 0.2407, 0.4934], ["O", 0.8739, 0.2383, 0.6627], ["Zr", 0.6686, 0.1305, 0.2469], ["Zr", 0.8947, 0.2522, 0.8399], ["Zr", 0.9534, 0.5434, 0.3192], ["O", 0.3558, 0.1735, 0.7324], ["Al", 0.0468, 0.0542, 0.5174], ["Zr", 0.7532, 0.3892, 0.1923], ["O", 0.5077, 0.1003, 0.9248], ["Zr", 0.8326, 0.8789, 0.6287], ["O", 0.5213, 0.4984, 0.4292], ["Zr", 0.0884, 0.7636, 0.4695], ["Zr", 0.8512, 0.9139, 0.3417], ["Zr", 0.4521, 0.5461, 0.5893], ["Zr", 0.0358, 0.2326, 0.2852], ["O", 0.6817, 0.3044, 0.5507], ["O", 0.8671, 0.8797, 0.1624], ["O", 0.7681, 0.7114, 0.7166], ["O", 0.7559, 0.229, 0.106], ["Zr", 0.29, 0.8045, 0.7355], ["Zr", 0.1704, 0.8357, 0.9997], ["O", 0.4469, 0.8816, 0.8011], ["O", 0.1858, 0.763, 0.6074], ["O", 0.5467, 0.5457, 0.7641], ["O", 0.7684, 0.0376, 0.5185], ["O", 0.94, 0.365, 0.9614], ["Al", 0.2076, 0.4813, 0.4094], ["O", 0.8592, 0.0839, 0.266], ["O", 0.32, 0.9392, 0.9915], ["O", 0.0635, 0.1769, 0.8556], ["O", 0.6754, 0.737, 0.1872], ["Zr", 0.4834, 0.0612, 0.7488], ["Zr", 0.6735, 0.6124, 0.0581], ["O", 0.7822, 0.5888, 0.388], ["O", 0.2934, 0.7185, 0.889], ["O", 0.1101, 0.8892, 0.1742], ["O", 0.6781, 0.2911, 0.3204], ["O", 0.7725, 0.4749, 0.6916], ["O", 0.4508, 0.3295, 0.2879], ["O", 0.347, 0.4417, 0.0691], ["Zr", 0.5865, 0.7433, 0.7362], ["O", 0.9682, 0.0048, 0.6456], ["O", 0.8095, 0.6471, 0.956], ["O", 0.0072, 0.171, 0.1121], ["O", 0.1094, 0.6016, 0.4114], ["O", 0.721, 0.2806, 0.8503], ["O", 0.5164, 0.8208, 0.3958], ["Zr", 0.9946, 0.333, 0.5516], ["Zr", 0.5294, 0.306, 0.4403], ["O", 0.6246, 0.1395, 0.6897], ["O", 0.1524, 0.0983, 0.3395], ["Zr", 0.1202, 0.268, 0.0078], ["O", 0.4905, 0.6129, 0.0252], ["O", 0.2716, 0.1821, 0.0213], ["O", 0.162, 0.8989, 0.8227], ["O", 0.6046, 0.7577, 0.9131], ["Al", 0.1975, 0.4629, 0.1448], ["Zr", 0.3244, 0.0785, 0.4572], ["O", 0.6721, 0.9547, 0.2995], ["Al", 0.7461, 0.1719, 0.5955], ["O", 0.6441, 0.8946, 0.6565], ["O", 0.9343, 0.4897, 0.5079], ["O", 0.3028, 0.7579, 0.1154], ["O", 0.9586, 0.7401, 0.3105], ["O", 0.2962, 0.4803, 0.5333], ["O", 0.8424, 0.54, 0.1447], ["O", 0.5484, 0.1157, 0.403], ["O", 0.1078, 0.3631, 0.4075], ["O", 0.3373, 0.0049, 0.2472], ["Zr", 0.5979, 0.9525, 0.4817], ["Zr", 0.4457, 0.4816, 0.2143], ["Zr", 0.3913, 0.0769, 0.0728], ["Zr", 0.8817, 0.0455, 0.0763], ["O", 0.4367, 0.9922, 0.5687], ["O", 0.3184, 0.4579, 0.7702], ["Al", 0.1865, 0.9655, 0.2766], ["Zr", 0.3833, 0.8105, 0.2641], ["O", 0.2347, 0.8493, 0.3717], ["Al", 0.6549, 0.8859, 0.1574], ["O", 0.1409, 0.4473, 0.995], ["Zr", 0.6113, 0.2434, 0.9862], ["O", 0.91, 0.3661, 0.2833], ["O", 0.8606, 0.0909, 0.8998], ["O", 0.1226, 0.3252, 0.6604], ["Al", 0.8771, 0.7079, 0.8318], ["Zr", 0.439, 0.7912, 0.9814], ["O", 0.1933, 0.0527, 0.5614], ["Zr", 0.9796, 0.5427, 1.0], ["O", 0.9802, 0.1821, 0.4617], ["O", 0.2763, 0.5008, 0.2754], ["O", 0.7506, 0.8244, 0.4618], ["O", 0.7029, 0.0127, 0.0856], ["O", 0.9345, 0.7384, 0.5684], ["O", 0.5011, 0.883, 0.1288], ["O", 0.0055, 0.9311, 0.4312], ["Zr", 0.6164, 0.6553, 0.365], ["O", 0.6264, 0.5231, 0.229], ["O", 0.6204, 0.6433, 0.5571], ["O", 0.9917, 0.6084, 0.8388], ["Zr", 0.0173, 0.0012, 0.8223], ["Zr", 0.6354, 0.3766, 0.7232], ["Al", 0.9918, 0.7881, 0.1682], ["O", 0.4837, 0.3713, 0.6201], ["O", 0.039, 0.7186, 0.0416], ["O", 0.6427, 0.4201, 0.0433], ["Zr", 0.4177, 0.4834, 0.9072], ["O", 0.5319, 0.1717, 0.1375], ["O", 0.0203, 0.954, 0.9913], ["O", 0.4513, 0.6527, 0.2785], ["O", 0.5074, 0.3408, 0.8734], ["Zr", 0.8048, 0.5978, 0.5713]]}, "structure_after_r2scan": {"lattice_angstrom": [[11.505, 0.103, 0.151], [0.103, 11.408, 0.092], [0.151, 0.092, 11.354]], "sites_fractional": [["O", 0.0627, 0.5363, 0.1787], ["O", 0.9, 0.8623, 0.8001], ["O", 0.1508, 0.3118, 0.1793], ["O", 0.4228, 0.7131, 0.6545], ["Zr", 0.2982, 0.3184, 0.6566], ["O", 0.3539, 0.2396, 0.4913], ["O", 0.8717, 0.2405, 0.6645], ["Zr", 0.6677, 0.129, 0.2473], ["Zr", 0.8926, 0.2559, 0.8422], ["Zr", 0.9521, 0.542, 0.3199], ["O", 0.3602, 0.172, 0.7335], ["Al", 0.0523, 0.0539, 0.5069], ["Zr", 0.7527, 0.3895, 0.1929], ["O", 0.5098, 0.1028, 0.9268], ["Zr", 0.8345, 0.883, 0.6281], ["O", 0.5281, 0.4991, 0.4409], ["Zr", 0.0885, 0.7575, 0.4738], ["Zr", 0.8528, 0.911, 0.341], ["Zr", 0.4454, 0.5458, 0.5956], ["Zr", 0.0308, 0.232, 0.2839], ["O", 0.683, 0.3047, 0.5479], ["O", 0.8709, 0.8776, 0.1612], ["O", 0.7685, 0.7145, 0.719], ["O", 0.7535, 0.2293, 0.1055], ["Zr", 0.2937, 0.8142, 0.7283], ["Zr", 0.1732, 0.8402, 0.9979], ["O", 0.4534, 0.8794, 0.8038], ["O", 0.1893, 0.7618, 0.6082], ["O", 0.5415, 0.5467, 0.7641], ["O", 0.7682, 0.0374, 0.5171], ["O", 0.9378, 0.3683, 0.9616], ["Al", 0.2081, 0.4773, 0.4064], ["O", 0.8577, 0.0813, 0.2664], ["O", 0.3221, 0.9417, 0.9908], ["O", 0.0616, 0.178, 0.8535], ["O", 0.6711, 0.7368, 0.1866], ["Zr", 0.4904, 0.0601, 0.7527], ["Zr", 0.6735, 0.6137, 0.0566], ["O", 0.7804, 0.5906, 0.3873], ["O", 0.2988, 0.7224, 0.886], ["O", 0.1113, 0.8917, 0.1747], ["O", 0.678, 0.288, 0.3215], ["O", 0.7663, 0.476, 0.6909], ["O", 0.4575, 0.3404, 0.2865], ["O", 0.3443, 0.4403, 0.0638], ["Zr", 0.5861, 0.7422, 0.7347], ["O", 0.9692, 0.0071, 0.6412], ["O", 0.8142, 0.6535, 0.9597], ["O", 0.0062, 0.1687, 0.1117], ["O", 0.1089, 0.5977, 0.4122], ["O", 0.7186, 0.2819, 0.8528], ["O", 0.5166, 0.8215, 0.3952], ["Zr", 0.9949, 0.3337, 0.5527], ["Zr", 0.5301, 0.3095, 0.4404], ["O", 0.6284, 0.1439, 0.6926], ["O", 0.1413, 0.0918, 0.3486], ["Zr", 0.1198, 0.2646, 0.0042], ["O", 0.4872, 0.6091, 0.0327], ["O", 0.2724, 0.1807, 0.0198], ["O", 0.1651, 0.9044, 0.8202], ["O", 0.6046, 0.747, 0.9146], ["Al", 0.1964, 0.4573, 0.1407], ["Zr", 0.3288, 0.076, 0.4577], ["O", 0.6736, 0.9515, 0.3009], ["Al", 0.7502, 0.1726, 0.5931], ["O", 0.6434, 0.899, 0.6593], ["O", 0.9313, 0.4908, 0.5074], ["O", 0.3065, 0.7604, 0.1179], ["O", 0.9608, 0.7377, 0.3104], ["O", 0.2984, 0.4762, 0.5272], ["O", 0.8415, 0.5391, 0.1446], ["O", 0.5468, 0.1134, 0.4046], ["O", 0.1055, 0.3629, 0.4042], ["O", 0.3339, 0.008, 0.2543], ["Zr", 0.5987, 0.9499, 0.4831], ["Zr", 0.4435, 0.4891, 0.2034], ["Zr", 0.393, 0.0756, 0.0738], ["Zr", 0.8826, 0.0444, 0.0758], ["O", 0.4357, 0.9879, 0.5731], ["O", 0.3211, 0.4637, 0.7592], ["Al", 0.184, 0.9633, 0.2803], ["Zr", 0.3836, 0.8095, 0.2678], ["O", 0.2328, 0.8433, 0.3715], ["Al", 0.6522, 0.8865, 0.1589], ["O", 0.1415, 0.4432, 0.9895], ["Zr", 0.6077, 0.249, 0.9905], ["O", 0.9068, 0.3642, 0.2847], ["O", 0.8616, 0.092, 0.8992], ["O", 0.1237, 0.324, 0.6583], ["Al", 0.8781, 0.7109, 0.8306], ["Zr", 0.439, 0.7905, 0.9826], ["O", 0.1952, 0.0469, 0.5623], ["Zr", 0.9806, 0.5437, 0.9987], ["O", 0.9756, 0.1841, 0.4633], ["O", 0.2738, 0.4984, 0.2686], ["O", 0.7542, 0.8231, 0.4667], ["O", 0.7046, 0.0123, 0.0869], ["O", 0.9364, 0.7364, 0.5725], ["O", 0.5003, 0.8872, 0.1282], ["O", 0.0031, 0.9261, 0.4324], ["Zr", 0.6132, 0.6516, 0.3677], ["O", 0.6247, 0.5231, 0.2305], ["O", 0.6198, 0.6485, 0.5616], ["O", 0.9919, 0.6088, 0.8354], ["Zr", 0.0168, 0.0037, 0.8169], ["Zr", 0.6339, 0.3727, 0.7208], ["Al", 0.9973, 0.7877, 0.1675], ["O", 0.4827, 0.3665, 0.6221], ["O", 0.0482, 0.7181, 0.0407], ["O", 0.6438, 0.423, 0.0441], ["Zr", 0.4109, 0.4901, 0.9016], ["O", 0.5293, 0.1697, 0.1415], ["O", 0.0218, 0.954, 0.989], ["O", 0.4462, 0.6497, 0.2871], ["O", 0.504, 0.3456, 0.8774], ["Zr", 0.8023, 0.6021, 0.5715]]}, "run_times": ["r²SCAN and HSE06 on the channel's crystal in our DFT code (4 atoms): 11 s on 16 vCPUs (Intel Xeon).", "melt, quench and vibrations of the glass with PET-MAD, 6 runs (116 atoms): 927 to 3,151 s each on 4 vCPUs (AMD EPYC, Intel Xeon).", "r²SCAN relaxation of the glass in our DFT code, 6 runs (116 atoms): 116 to 660 s each on 16 vCPUs (AMD EPYC, Intel Xeon).", "levels of the glass in our DFT code, once with HSE06 and twice with dielectric-dependent PBE0, 6 runs (116 atoms): 345 to 671 s each on 16 vCPUs (AMD EPYC, Intel Xeon).", "melt and quench of the insulator on the channel with PET-MAD, 10 runs (293 atoms): 1,340 to 3,391 s each on 16 vCPUs (AMD EPYC, Intel Xeon).", "r²SCAN relaxation of the stack in our DFT code, 10 runs (383 atoms): 387 to 665 s each on 16 vCPUs (AMD EPYC, Intel Xeon)."]}